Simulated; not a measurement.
{"formula": "In2SnTe2", "space_group": "C2/m", "property": "Bader charges", "method": {"name": "r²SCAN+rVV10, with Bader's analysis of the density", "program": "our DFT code", "known_error": "In our tests on over 100 crystals, our DFT code's and VASP's mean charges of an element differed by 0.01 e in the median, and by about 0.3 e at most, in perchlorates, where our DFT code's match a calculation with all the electrons."}, "notes": ["A Bader charge is not an oxidation state: in a salt it's usually smaller, and in an alloy it also counts how the atoms share the space.", "Our own script averages the atoms' charges, and gives any maximum of the density on a bond between two like atoms of a non-metal or metalloid to those atoms.", "Electrons between the atoms, as in an electride, count as an atom's unless the density has a maximum there.", "The values leave out spin–orbit coupling."], "caution": "The crystal's structure or ground state is in some doubt; see the notes after the results.", "values": {"mean_charges_e": {"In": 0.43, "Sn": 0.59, "Te": -0.73}, "mean_basin_volumes_Å3": {"In": 28.7, "Sn": 27.7, "Te": 39.4}}, "structure": {"cell": {"a": 16.243, "b": 4.611, "c": 9.177, "beta": 106.69}, "sites": [["In", "4i", 0.0102, 0, 0.2581], ["In", "4i", 0.3493, 0, 0.678], ["Sn", "4i", 0.3484, 0, 0.1782], ["Te", "4i", 0.1577, 0, 0.5866], ["Te", "4i", 0.1607, 0, 0.0719]], "relaxed_in": "r²SCAN+rVV10", "starting_structure": "a calculated one from the Alexandria database"}, "ground_state": {"method": "r²SCAN+rVV10", "program": "our DFT code", "energy_above_hull_meV_per_atom": 167, "magnetic_order": "none"}, "notes_on_the_results": {"notes": ["The remaining notes are on the crystal's structure and ground state.", "The ground state's bands, in r²SCAN+rVV10, touch or overlap only slightly, and that functional can close a real gap."]}, "run_times": {"this_property": ["Our DFT code, r²SCAN+rVV10 single point with Bader charges (10 atoms, 135 k-points): 15 s on 16 vCPUs (AMD EPYC)."]}}